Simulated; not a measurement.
{"material": "Mo₃Ga on InAlAs₂(001)", "family": "metallic compounds on III–V and II–VI semiconductors", "design": {"semiconductor": "InAlAs2", "face": "(001)", "contact": "Mo3Ga"}, "name": "Mo₃Ga on InAlAs₂(001)", "semiconductor": "InAlAs2", "semiconductor_face": "(001)", "contact": "Mo3Ga", "contact_structure": "relaxed from COD 4003990", "contact_space_group": "Pm-3n", "spin": "none, so any magnetic order is left out", "terminating_element": null, "segregated_element": null, "method": "Periodic cells of alternating semiconductor and contact, each with two interfaces and its own orientation of the contact, which takes the strain. The learned potential PET-MAD chose each cell's endings and arrangement. Our DFT code then relaxed all but the semiconductor's middle in r²SCAN (PAW, 480 eV). A barrier joins r²SCAN's Fermi level to the bulk's HSE06 band edges through the electrostatic potential in that middle, with spin–orbit coupling in the valence edge. It and the interface energy are means of the cell's two interfaces. The interface energy is against the bulk semiconductor and the strained contact, whose strain energy is the learned potential's, at the chemical potentials given, which are in the middle of any range that is left free, and against the pure element for any added atoms. That with no reservoir has each cell at the potentials that favour it least, of those that the two crystals allow with the difference between the two mixed elements held as given. A relaxation has settled once its forces are under 0.12 eV/Å and the next step promises under 0.03 eV, or once they are under 0.35 eV/Å and two steps have gained under 0.03 eV.", "check_against_measurements": {"summary": "This method failed its comparison with measurements on such contacts. Against 47 published barriers of cleanly laid contacts on III–V crystals, nearly all pure metals and two on an antimony-covered face, it was 0.30 eV off (root mean square), and 0.19 eV too low on average. The difference between two contacts on one crystal was 0.22 eV off, which is worse than the 0.17 eV of predicting none, though the difference between two semiconductors under one metal did beat that. These compounds, the ordered alloys and interface energies are unchecked. So these values are this method's, and aren't known to be a real contact's.", "properties": {}}, "notes": ["with one cell, the barrier is that of the arrangement found, and another search could give a different one", "arsenic's chemical potential is against its layers as r²SCAN relaxed them, which lie much further apart than in grey arsenic", "every interface is clean and at 0 K; the search lets the outer 3 to 4 Å of each crystal mix, which for a reactive metal can take up most or all of the contact, as that may be only 11 Å thick", "the search is short and can miss the lowest arrangement, and the barriers have no image lowering or band bending", "the k-mesh is shifted to leave out the zone's centre, so states at a band's very edge aren't sampled; a negative barrier means that the Fermi level lies in the band, and its size is rough", "VASP supplied the band edges' small steps from the k-mesh to the true extrema, and the spin–orbit shift", "the two mixed elements' chemical potentials differ as the energies of formation of InAs and AlAs do, or as nearly as the contact allows", "InAlAs₂ is an ordered crystal, which stands for the alloy with equal parts"], "caution": "Some of these results are doubtful; see the notes after them.", "electron_barrier_eV": 0.58, "hole_barrier_eV": 0.78, "hse06_band_gap_eV": 1.36, "interface_energy_J_per_m2": 1.23, "interface_energy_with_no_reservoir_J_per_m2": 1.58, "values_are": "means over the cells", "cells_without_a_result": 0, "barrier_standard_error_eV": 0.14, "barrier_standard_error_is": "from the 0.14 eV by which such a contact's cells usually scatter", "chemical_potentials_against_the_elements_eV": {"In": -0.37, "Al": -0.85, "As": -0.37, "Mo": -0.13, "Ga": -0.38}, "cells": [{"contact_face": "(110)", "contact_strains_percent": [3.0, -2.8], "area_angstrom2": 103.6, "formula": "Al24As54Ga18In24Mo72", "electron_barrier_eV": 0.58, "hole_barrier_eV": 0.78, "interface_energy_J_per_m2": 1.23, "k_mesh": [4, 2, 1], "largest_force_eV_per_angstrom": 0.109, "relaxation_settled": true, "thickest_mixed_layer_angstrom": 0.0, "contact_atoms": 90, "contact_atoms_over_3.6_angstrom_from_the_semiconductors": 54, "structure_from_the_learned_potential": {"lattice_angstrom": [[8.311, 0.0, 0.0], [0.0, 12.467, 0.0], [-3.53, 2.11, 38.199]], "species": ["Ga", "Ga", "Ga", "Ga", "Ga", "Ga", "Mo", "Mo", "Mo", "Mo", "Mo", "Mo", "Mo", "Mo", "Mo", "Mo", "Mo", "Mo", "Mo", "Mo", "Mo", "Mo", "Mo", "Mo", "As", "As", "As", "As", "As", "As", "In", "In", "In", "In", "In", "In", "As", "As", "As", "As", "As", "As", "Al", "Al", "Al", "Al", "Al", "Al", "As", "As", "As", "As", "As", "As", "In", "In", "In", "In", "In", "In", "As", "As", "As", "As", "As", "As", "Al", "Al", "Al", "Al", "Al", "Al", "As", "As", "As", "As", "As", "As", "In", "In", "In", "In", "In", "In", "As", "As", "As", "As", "As", "As", "Al", "Al", "Al", "Al", "Al", "Al", "As", "As", "As", "As", "As", "As", "In", "In", "In", "In", "In", "In", "As", "As", "As", "As", "As", "As", "Al", "Al", "Al", "Al", "Al", "Al", "As", "As", "As", "As", "As", "As", "Mo", "Mo", "Mo", "Mo", "Mo", "Mo", "Mo", "Mo", "Mo", "Mo", "Mo", "Mo", "Mo", "Mo", "Mo", "Mo", "Mo", "Mo", "Ga", "Ga", "Ga", "Ga", "Ga", "Ga", "Mo", "Mo", "Mo", "Mo", "Mo", "Mo", "Mo", "Mo", "Mo", "Mo", "Mo", "Mo", "Mo", "Mo", "Mo", "Mo", "Mo", "Mo", "Ga", "Ga", "Ga", "Ga", "Ga", "Ga", "Mo", "Mo", "Mo", "Mo", "Mo", "Mo", "Mo", "Mo", "Mo", "Mo", "Mo", "Mo", "Mo", "Mo", "Mo", "Mo", "Mo", "Mo"], "cartesian_positions_angstrom": [[2.174, 10.385, -15.566], [6.273, 10.368, -15.563], [4.943, 6.208, -15.528], [3.514, 2.078, -15.521], [0.745, 6.215, -15.529], [7.704, 2.069, -15.526], [4.263, 8.829, -14.666], [4.18, 11.924, -14.659], [6.953, 7.761, -14.66], [1.492, 0.526, -14.653], [7.049, 4.679, -14.604], [1.399, 3.603, -14.603], [1.468, 8.308, -13.903], [0.068, 10.373, -13.896], [6.981, 12.437, -13.895], [4.227, 4.142, -13.833], [2.848, 6.234, -13.833], [5.606, 2.052, -13.817], [5.743, 9.987, -12.89], [2.681, 10.767, -12.891], [2.908, 1.593, -12.875], [5.529, 6.699, -12.87], [-0.097, 2.472, -12.872], [0.253, 5.844, -12.867], [7.705, 8.318, -12.215], [0.728, 12.442, -12.207], [3.576, 8.366, -12.147], [2.166, 4.081, -12.133], [4.861, 12.388, -12.137], [6.288, 4.235, -12.126], [6.31, 1.895, -10.481], [2.004, 6.428, -10.465], [2.188, 10.487, -10.179], [6.159, 10.279, -10.167], [2.181, 1.896, -10.172], [6.147, 6.444, -10.152], [8.334, 2.064, -8.682], [-0.014, 6.259, -8.653], [4.317, 2.097, -8.651], [4.002, 6.233, -8.644], [0.02, 10.391, -8.647], [4.171, 10.396, -8.452], [0.048, 0.004, -7.274], [8.305, 4.159, -7.303], [8.278, 8.319, -7.261], [4.233, 0.047, -7.214], [4.15, 4.164, -7.277], [4.092, 8.279, -7.21], [6.305, 0.006, -5.892], [6.235, 4.165, -5.93], [6.203, 8.298, -5.91], [2.119, 0.017, -5.915], [2.066, 4.143, -5.931], [2.021, 8.307, -5.885], [6.233, 10.389, -4.298], [6.233, 2.078, -4.298], [6.233, 6.233, -4.298], [2.078, 10.389, -4.298], [2.078, 2.078, -4.298], [2.078, 6.233, -4.298], [0.0, 10.389, -2.695], [0.0, 2.078, -2.695], [0.0, 6.233, -2.695], [4.156, 10.389, -2.695], [4.156, 2.078, -2.695], [4.156, 6.233, -2.695], [0.0, 0.0, -1.348], [8.311, 4.156, -1.348], [8.311, 8.311, -1.348], [4.156, 0.0, -1.348], [4.156, 4.156, -1.348], [4.156, 8.311, -1.348], [6.233, 0.0, 0.0], [6.233, 4.156, 0.0], [6.233, 8.311, 0.0], [2.078, 0.0, 0.0], [2.078, 4.156, 0.0], [2.078, 8.311, 0.0], [6.233, 10.389, 1.603], [6.233, 2.078, 1.603], [6.233, 6.233, 1.603], [2.078, 10.389, 1.603], [2.078, 2.078, 1.603], [2.078, 6.233, 1.603], [0.0, 10.389, 3.206], [0.0, 2.078, 3.206], [0.0, 6.233, 3.206], [4.156, 10.389, 3.206], [4.156, 2.078, 3.206], [4.156, 6.233, 3.206], [0.0, 0.0, 4.554], [8.311, 4.156, 4.554], [8.311, 8.311, 4.554], [4.156, 0.0, 4.554], [4.156, 4.156, 4.554], [4.156, 8.311, 4.554], [6.238, 0.014, 5.873], [6.233, 4.149, 5.873], [6.228, 8.283, 5.869], [2.066, -0.014, 5.926], [2.078, 4.152, 5.981], [2.089, 8.312, 5.927], [6.226, 10.38, 7.416], [6.225, 6.21, 7.472], [6.236, 2.09, 7.474], [2.074, 10.383, 7.552], [2.002, 2.03, 7.576], [2.148, 6.271, 7.583], [4.174, 1.932, 9.091], [8.285, 6.343, 9.092], [8.247, 10.393, 9.095], [4.208, 10.345, 9.102], [4.26, 6.188, 9.246], [8.21, 2.093, 9.244], [4.126, 3.972, 10.483], [0.047, 4.304, 10.485], [7.633, 12.391, 10.469], [4.819, 8.352, 10.493], [4.702, 12.385, 10.541], [7.775, 8.36, 10.551], [1.494, 2.155, 12.314], [2.666, 6.194, 12.318], [5.539, 2.196, 12.334], [6.942, 6.157, 12.346], [-0.001, 10.405, 12.383], [4.158, 10.411, 12.384], [6.35, 12.18, 12.811], [6.11, 8.634, 12.817], [0.782, 7.93, 13.001], [3.376, 0.429, 13.004], [3.573, 3.812, 13.028], [0.581, 4.537, 13.028], [3.452, 8.298, 13.93], [0.71, 0.049, 13.932], [4.836, 6.231, 13.986], [7.638, 2.116, 13.984], [2.081, 10.407, 13.994], [6.236, 4.174, 14.04], [4.802, 1.551, 14.771], [7.669, 6.804, 14.778], [7.546, 9.88, 14.779], [4.921, 10.94, 14.779], [2.029, 5.728, 14.827], [2.128, 2.628, 14.825], [6.912, 0.027, 15.616], [5.558, 8.326, 15.623], [1.365, 8.345, 15.662], [2.796, 0.009, 15.661], [4.136, 4.177, 15.702], [0.025, 4.177, 15.704], [0.684, 10.93, 16.494], [3.471, 6.79, 16.52], [6.245, 2.616, 16.535], [0.683, 1.56, 16.515], [3.469, 9.886, 16.496], [6.224, 5.738, 16.539], [6.235, 10.406, 17.397], [0.694, 6.261, 17.418], [3.466, 2.088, 17.41], [7.611, 8.331, 17.424], [2.08, 4.177, 17.451], [4.857, 0.015, 17.418], [2.072, 11.964, 18.275], [4.851, 7.818, 18.284], [7.612, 3.657, 18.299], [7.618, 0.531, 18.276], [2.079, 8.847, 18.285], [4.858, 4.701, 18.302], [4.15, 10.406, 19.149], [6.928, 6.254, 19.18], [1.383, 2.096, 19.16], [0.004, 10.405, 19.155], [2.778, 6.258, 19.176], [5.544, 2.1, 19.167], [6.235, 8.848, 20.036], [0.7, 4.698, 20.057], [3.465, 0.535, 20.025], [6.229, 11.964, 20.026], [0.69, 7.81, 20.048], [3.459, 3.659, 20.047], [3.466, 8.33, 20.902], [6.235, 4.175, 20.911], [0.693, 0.016, 20.882], [4.851, 6.253, 20.945], [7.622, 2.102, 20.922], [2.076, 10.401, 20.916], [7.619, 9.875, 21.801], [2.08, 5.73, 21.826], [4.835, 1.572, 21.786], [4.86, 10.93, 21.783], [7.623, 6.777, 21.824], [2.079, 2.628, 21.808]]}, "structure_relaxed_in_r2scan": {"lattice_angstrom": [[8.311, 0.0, 0.0], [0.0, 12.467, 0.0], [-3.519, 2.104, 38.269]], "species": ["Ga", "Ga", "Ga", "Ga", "Ga", "Ga", "Mo", "Mo", "Mo", "Mo", "Mo", "Mo", "Mo", "Mo", "Mo", "Mo", "Mo", "Mo", "Mo", "Mo", "Mo", "Mo", "Mo", "Mo", "As", "As", "As", "As", "As", "As", "In", "In", "In", "In", "In", "In", "As", "As", "As", "As", "As", "As", "Al", "Al", "Al", "Al", "Al", "Al", "As", "As", "As", "As", "As", "As", "In", "In", "In", "In", "In", "In", "As", "As", "As", "As", "As", "As", "Al", "Al", "Al", "Al", "Al", "Al", "As", "As", "As", "As", "As", "As", "In", "In", "In", "In", "In", "In", "As", "As", "As", "As", "As", "As", "Al", "Al", "Al", "Al", "Al", "Al", "As", "As", "As", "As", "As", "As", "In", "In", "In", "In", "In", "In", "As", "As", "As", "As", "As", "As", "Al", "Al", "Al", "Al", "Al", "Al", "As", "As", "As", "As", "As", "As", "Mo", "Mo", "Mo", "Mo", "Mo", "Mo", "Mo", "Mo", "Mo", "Mo", "Mo", "Mo", "Mo", "Mo", "Mo", "Mo", "Mo", "Mo", "Ga", "Ga", "Ga", "Ga", "Ga", "Ga", "Mo", "Mo", "Mo", "Mo", "Mo", "Mo", "Mo", "Mo", "Mo", "Mo", "Mo", "Mo", "Mo", "Mo", "Mo", "Mo", "Mo", "Mo", "Ga", "Ga", "Ga", "Ga", "Ga", "Ga", "Mo", "Mo", "Mo", "Mo", "Mo", "Mo", "Mo", "Mo", "Mo", "Mo", "Mo", "Mo", "Mo", "Mo", "Mo", "Mo", "Mo", "Mo"], "cartesian_positions_angstrom": [[2.156, 10.405, -15.637], [6.263, 10.36, -15.643], [4.922, 6.222, -15.591], [3.495, 2.075, -15.583], [0.733, 6.201, -15.599], [7.686, 2.095, -15.596], [4.26, 8.849, -14.713], [4.158, 11.914, -14.702], [6.946, 7.763, -14.716], [1.467, 0.535, -14.706], [7.031, 4.686, -14.63], [1.391, 3.613, -14.629], [1.464, 8.323, -13.964], [0.051, 10.38, -13.943], [6.95, 12.437, -13.966], [4.214, 4.151, -13.88], [2.843, 6.254, -13.888], [5.578, 2.042, -13.884], [5.768, 10.014, -12.942], [2.642, 10.748, -12.943], [2.859, 1.61, -12.917], [5.552, 6.688, -12.917], [-0.262, 2.349, -12.915], [0.363, 5.95, -12.915], [7.698, 8.324, -12.287], [0.704, 12.438, -12.278], [3.606, 8.36, -12.239], [2.167, 4.084, -12.207], [4.814, 12.408, -12.22], [6.267, 4.227, -12.202], [6.554, 1.948, -10.416], [1.778, 6.325, -10.393], [2.187, 10.483, -10.214], [6.148, 10.284, -10.208], [2.292, 1.939, -10.189], [6.048, 6.376, -10.182], [8.494, 2.086, -8.58], [-0.166, 6.226, -8.564], [4.439, 2.094, -8.674], [3.897, 6.222, -8.671], [0.013, 10.39, -8.667], [4.166, 10.392, -8.473], [0.097, -0.004, -7.257], [8.316, 4.152, -7.22], [8.234, 8.32, -7.252], [4.269, 0.052, -7.232], [4.161, 4.156, -7.294], [4.059, 8.266, -7.231], [6.333, 0.002, -5.892], [6.221, 4.159, -5.901], [6.162, 8.306, -5.901], [2.164, 0.006, -5.901], [2.099, 4.152, -5.902], [1.995, 8.31, -5.89], [6.233, 10.389, -4.298], [6.233, 2.078, -4.298], [6.233, 6.233, -4.298], [2.078, 10.389, -4.298], [2.078, 2.078, -4.298], [2.078, 6.233, -4.298], [0.0, 10.389, -2.695], [0.0, 2.078, -2.695], [0.0, 6.233, -2.695], [4.156, 10.389, -2.695], [4.156, 2.078, -2.695], [4.156, 6.233, -2.695], [0.0, 0.0, -1.348], [8.311, 4.156, -1.348], [8.311, 8.311, -1.348], [4.156, 0.0, -1.348], [4.156, 4.156, -1.348], [4.156, 8.311, -1.348], [6.233, 0.0, 0.0], [6.233, 4.156, 0.0], [6.233, 8.311, 0.0], [2.078, 0.0, 0.0], [2.078, 4.156, 0.0], [2.078, 8.311, 0.0], [6.233, 10.389, 1.603], [6.233, 2.078, 1.603], [6.233, 6.233, 1.603], [2.078, 10.389, 1.603], [2.078, 2.078, 1.603], [2.078, 6.233, 1.603], [0.0, 10.389, 3.206], [0.0, 2.078, 3.206], [0.0, 6.233, 3.206], [4.156, 10.389, 3.206], [4.156, 2.078, 3.206], [4.156, 6.233, 3.206], [0.0, 0.0, 4.554], [8.311, 4.156, 4.554], [8.311, 8.311, 4.554], [4.156, 0.0, 4.554], [4.156, 4.156, 4.554], [4.156, 8.311, 4.554], [6.239, 0.023, 5.873], [6.233, 4.156, 5.867], [6.227, 8.288, 5.872], [2.067, -0.014, 5.922], [2.078, 4.157, 5.972], [2.089, 8.325, 5.922], [6.23, 10.389, 7.416], [6.21, 6.208, 7.468], [6.257, 2.105, 7.468], [2.075, 10.39, 7.558], [2.009, 2.031, 7.563], [2.146, 6.281, 7.566], [4.187, 2.015, 9.055], [8.278, 6.3, 9.057], [8.248, 10.364, 9.095], [4.213, 10.422, 9.098], [4.244, 6.262, 9.243], [8.224, 2.054, 9.241], [4.059, 4.043, 10.462], [0.091, 4.269, 10.465], [7.539, 12.347, 10.447], [4.924, 8.441, 10.448], [4.606, 12.482, 10.566], [7.864, 8.305, 10.566], [1.501, 2.162, 12.339], [2.65, 6.181, 12.343], [5.525, 2.152, 12.34], [6.938, 6.196, 12.346], [-0.01, 10.4, 12.398], [4.159, 10.41, 12.4], [6.361, 12.14, 12.868], [6.106, 8.679, 12.875], [0.752, 7.923, 13.007], [3.395, 0.419, 13.005], [3.596, 3.81, 13.018], [0.55, 4.531, 13.018], [3.436, 8.287, 13.95], [0.713, 0.059, 13.949], [4.831, 6.237, 13.998], [7.631, 2.108, 13.997], [2.073, 10.406, 14.003], [6.231, 4.171, 14.026], [4.809, 1.543, 14.771], [7.655, 6.802, 14.775], [7.54, 9.87, 14.772], [4.916, 10.937, 14.774], [2.022, 5.709, 14.814], [2.128, 2.641, 14.81], [6.914, 0.005, 15.657], [5.545, 8.335, 15.663], [1.359, 8.323, 15.682], [2.792, 0.024, 15.677], [4.132, 4.166, 15.718], [0.017, 4.184, 15.718], [0.693, 10.923, 16.534], [3.463, 6.78, 16.552], [6.243, 2.617, 16.556], [0.685, 1.565, 16.544], [3.464, 9.889, 16.536], [6.215, 5.735, 16.562], [6.23, 10.405, 17.421], [0.69, 6.256, 17.437], [3.462, 2.093, 17.432], [7.613, 8.326, 17.422], [2.075, 4.178, 17.45], [4.848, 0.017, 17.415], [2.074, 11.956, 18.278], [4.844, 7.821, 18.284], [7.618, 3.659, 18.302], [7.62, 0.528, 18.274], [2.068, 8.843, 18.29], [4.847, 4.698, 18.3], [4.15, 10.404, 19.17], [6.921, 6.252, 19.187], [1.379, 2.094, 19.172], [-0.005, 10.404, 19.17], [2.772, 6.257, 19.189], [5.544, 2.101, 19.173], [6.236, 8.841, 20.056], [0.691, 4.698, 20.079], [3.466, 0.54, 20.038], [6.226, 11.964, 20.041], [0.69, 7.813, 20.068], [3.453, 3.656, 20.065], [3.462, 8.329, 20.935], [6.23, 4.176, 20.938], [0.689, 0.019, 20.905], [4.846, 6.252, 20.945], [7.618, 2.104, 20.921], [2.074, 10.399, 20.915], [7.617, 9.885, 21.798], [2.08, 5.747, 21.829], [4.828, 1.573, 21.783], [4.867, 10.927, 21.783], [7.61, 6.758, 21.829], [2.068, 2.62, 21.797]]}}], "notes_on_the_results": {"notes": ["in cell 1 the two interfaces together are rich in the semiconductor's anions, as the search could choose among a face's endings and add atoms; a real contact with fewer to draw on could have another barrier", "the search could add or remove atoms at the chemical potentials given, as if from a reservoir, and the interface energy includes what that gained; had the two crystals been their only source, with pure elements left over or the alloy's proportions shifted, the same cells would give 1.58 J/m², or less if those elements reacted in turn", "along (001) this ordered alloy is a stack of pure planes, and the search tried only three of each face's four endings, so which parent compound's layer meets the contact, and a surplus of up to a plane, may come from that limit or from only a slight preference"]}, "run_times": ["structure search with the learned potential PET-MAD, 2 runs (173 to 192 atoms): 725 to 734 s each on 16 vCPUs (Intel Xeon).", "r²SCAN relaxation in our DFT code (192 atoms): 637 s on 60 vCPUs (AMD EPYC).", "r²SCAN single point in our DFT code (192 atoms): 803 s on 60 vCPUs (Intel Xeon)."]}